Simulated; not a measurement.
{"formula": "C7H8N2OS2", "space_group": "P-1", "property": "band gap", "method": {"name": "HSE06, without phonons or spin–orbit coupling, but for the values that name the coupling", "program": "dft", "known_error": ""}, "notes": ["HSE06's band edges were sought on its k-mesh, at points where the ground state's bands lie at or near their edges, and where its own levels pointed to a narrower gap. So a place that symmetry doesn't fix is usually taken from those bands, and is only rough.", "Coordinates of k are in the reciprocal axes of the conventional cell."], "structure": {"cell": {"a": 3.88, "b": 8.757, "c": 12.716, "alpha": 94.96, "beta": 92.26, "gamma": 98.97}, "sites": [["C", "2i", 0.0375, 0.4713, 0.1465], ["C", "2i", 0.1753, 0.8152, 0.5297], ["C", "2i", 0.2477, 0.1863, 0.1167], ["C", "2i", 0.3008, 0.6802, 0.505], ["C", "2i", 0.3116, 0.8176, 0.3646], ["C", "2i", 0.3498, 0.8792, 0.2654], ["C", "2i", 0.3888, 0.6809, 0.398], ["H", "2i", 0.0523, 0.4479, 0.7945], ["H", "2i", 0.0745, 0.8653, 0.6002], ["H", "2i", 0.1655, 0.5674, 0.9159], ["H", "2i", 0.2732, 0.5274, 0.1128], ["H", "2i", 0.3263, 0.5923, 0.5576], ["H", "2i", 0.4017, 0.9741, 0.0927], ["H", "2i", 0.4543, 0.8069, 0.2041], ["H", "2i", 0.4979, 0.5939, 0.3504], ["O", "2i", 0.1801, 0.8994, 0.4453], ["N", "2i", 0.2669, 0.0126, 0.2475], ["N", "2i", 0.3153, 0.0509, 0.1477], ["S", "2i", 0.1216, 0.3111, 0.2178], ["S", "2i", 0.2867, 0.2245, 0.991]], "relaxed_in": "r²SCAN+rVV10", "starting_structure": "a measured one from the Crystallography Open Database"}, "values": {"band_gap_eV": 2.59, "gap_type": "indirect", "valence_top_at": "near k = (0, 0.26, −0.44)", "conduction_bottom_at": "zone-boundary point k = (−0.5, 0.5, 0.5)", "least_direct_gap_eV": 2.91, "least_direct_gap_at": "zone-boundary point k = (0, 0.5, 0)", "band_gap_with_spin_orbit_eV": 2.59}, "ground_state": {"method": "r²SCAN+rVV10", "program": "dft", "energy_above_hull_meV_per_atom": 300, "band_gap_eV": 1.94, "magnetic_order": "none"}, "notes_on_the_results": {"notes": ["Spin–orbit coupling doesn't change the gap in r²SCAN on this structure, and so is taken not to change HSE06's.", "The remaining notes are on the crystal's structure and ground state.", "Its volume ends 8% smaller than in the measured structure from which it began. The calculation leaves out thermal and zero-point expansion."]}, "run_times": {"this_property": ["HSE06 single point with band energies (40 atoms, 24 k-points, bands at 7 k-points): 27 s on 32 vCPUs (AMD EPYC).", "r²SCAN single point, 2 runs (40 atoms): 6 s (24 k-points) and 13 s (112 k-points) on 16 vCPUs (AMD EPYC).", "r²SCAN single point with band energies, 2 runs (40 atoms, 24 k-points): 11 s (bands at 44 k-points) and 16 s (bands at 110 k-points) on 16 vCPUs (AMD EPYC).", "r²SCAN+SOC single point with band energies (40 atoms, 24 k-points, with a search for the band edges over many further k-points): 26 s on 16 vCPUs (AMD EPYC).", "Together these used 34 vCPU-minutes.", "Of these, the runs added for a study of the band edges with spin–orbit coupling (methods run: r²SCAN, r²SCAN+SOC) used 19 vCPU-minutes.", "A calculation may also rest on runs that weren't added for it."]}}